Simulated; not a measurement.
{"formula": "Li4Ta3NbO12", "space_group": "R3", "property": "Seebeck coefficient against doping and temperature", "of": {"carriers": "holes"}, "method": {"name": "Boltzmann equation at a constant relaxation time, on r²SCAN's bands with spin–orbit coupling", "program": "The DFT code and BoltzTraP2 26.3.1", "known_error": "In our only tests with gaps over 1 eV in r²SCAN, on three oxides and TiCoSb, whose gaps reach 2.2 eV, it fell short of all 14 measured coefficients, typically by a third. Our checks add no k-points between the lines that a note describes, so a value can occasionally be off by several times what they show, above all where many bands cross near an edge, as in a supercell."}, "notes": ["Each mass is that of one parabolic band with as many holes and the same conductivity or Seebeck coefficient.", "The values without an axis are for grains of all orientations side by side.", "While one sign of carrier conducts, the coefficient depends on how the relaxation time changes with energy, and not on its length. The second set of values has scattering in proportion to the density of states, which in doped crystals missed measurements by more, nearly always falling short, and sometimes had the wrong sign.", "Doping only moves the Fermi level in the static crystal's bands, which is crude at 10²¹ per cm³. Phonon drag and polarons are left out, and whether the crystal can be so doped or so heated isn't calculated.", "The remaining notes are on the crystal's structure and ground state.", "In a wide-gap oxide of Ti, V, Nb, Ta, Mo or W, the gap in r²SCAN is typically 0 to 15% below the measured edge of absorption, by our tests."], "caution": "Some of these results are doubtful; see the notes after them.", "values": {"net_doping_per_cm3": [1e+18, 1e+19, 1e+20, 1e+21], "seebeck_coefficient_microvolt_per_K": {"300 K": [730, 532, 340, 178], "600 K": [848, 650, 452, 260], "900 K": [900, 701, 503, 307]}, "seebeck_coefficient_with_scattering_by_density_of_states_microvolt_per_K": {"300 K": [602, 404, 213, 62], "600 K": [745, 546, 350, 167], "900 K": [823, 625, 427, 237]}, "seebeck_coefficient_by_axis_microvolt_per_K": {"a": {"300 K": [719, 521, 328, 163], "600 K": [836, 638, 440, 249], "900 K": [889, 691, 493, 297]}, "c": {"300 K": [777, 579, 390, 228], "600 K": [882, 684, 486, 290], "900 K": [924, 726, 527, 330]}}, "conductivity_over_relaxation_time_1e18_per_ohm_m_s": {"300 K": [0.0073, 0.072, 0.7, 5.9], "600 K": [0.0045, 0.045, 0.45, 4.2], "900 K": [0.0035, 0.035, 0.35, 3.4]}, "conductivity_over_relaxation_time_by_axis_1e18_per_ohm_m_s": {"a": {"300 K": [0.0089, 0.088, 0.86, 6.9], "600 K": [0.005, 0.05, 0.49, 4.6], "900 K": [0.0037, 0.037, 0.37, 3.5]}, "c": {"300 K": [0.0041, 0.04, 0.4, 3.9], "600 K": [0.0036, 0.036, 0.36, 3.6], "900 K": [0.0032, 0.032, 0.32, 3.2]}}, "fermi_level_below_the_valence_band_top_eV": {"300 K": [-0.14, -0.08, -0.02, 0.05], "600 K": [-0.37, -0.25, -0.14, -0.01], "900 K": [-0.63, -0.45, -0.27, -0.09]}, "conductivity_mass_in_electron_masses": {"300 K": [3.9, 3.9, 4.0, 4.8], "600 K": [6.2, 6.2, 6.3, 6.7], "900 K": [8.0, 8.0, 8.0, 8.3]}, "seebeck_mass_in_electron_masses": {"300 K": [6.2, 6.3, 6.5, 7.9], "600 K": [7.8, 7.8, 7.8, 8.0], "900 K": [7.8, 7.8, 7.8, 7.7]}, "highest_power_factor_over_relaxation_time_1e10_W_per_m_K2_s": {"300 K": 19, "600 K": 29, "900 K": 32}, "doping_at_that_power_factor_per_cm3": {"300 K": 1e+21, "600 K": 1e+21, "900 K": 1e+21}, "seebeck_coefficient_at_that_power_factor_microvolt_per_K": {"300 K": 178, "600 K": 260, "900 K": 307}, "gap_of_these_bands_eV": 4.06}, "structure": {"cell": {"a": 5.136, "c": 27.638}, "sites": [["Li", "3a", 0, 0, 0], ["Li", "3a", 0, 0, 0.2489], ["Li", "3a", 0, 0, 0.4987], ["Li", "3a", 0, 0, 0.7482], ["Ta", "3a", 0, 0, 0.1405], ["Ta", "3a", 0, 0, 0.3905], ["Ta", "3a", 0, 0, 0.8904], ["Nb", "3a", 0, 0, 0.6402], ["O", "9b", 0.0459, 0.7025, 0.3567], ["O", "9b", 0.0469, 0.3439, 0.1067], ["O", "9b", 0.0469, 0.3436, 0.6066], ["O", "9b", 0.0471, 0.703, 0.8567]], "relaxed_in": "r²SCAN", "starting_structure": "an ordered model of a disordered alloy, made by putting other elements into a structure from the Materials Project or the Crystallography Open Database and relaxing it with the learned potential PET-OMat"}, "ground_state": {"method": "r²SCAN", "program": "dft", "energy_above_hull_meV_per_atom": 1, "magnetic_order": "none"}, "notes_on_the_results": {"notes": ["The bands have a gap of 4.06 eV, against a gap of 4.15 eV without spin–orbit coupling.", "Within 0.3 eV of their top, the valence bands have maxima at a point near k = (0, 0, 1.04) (2 valleys, with one spin), at the zone-boundary point k = (0, 0, 1.5) (one valley, with one spin, 0.02 eV lower), at the zone-boundary point k = (0, 0, 1.5) (one valley, 0.04 eV lower), at the zone-boundary point k = (0, 0, 1.5) (one valley, 0.07 eV lower) and further off at other points. Here k is in the reciprocal axes of the conventional cell. Valleys with a barrier of under 15 meV between them count as one. Where the coupling parts the spins, a valley that is named for a point may lie beside it. Where two bands cross, the interpolation can make the crossing look like a valley.", "The sums count the calculated bands' states within 1.2 eV of the band edges, with BoltzTraP2's limit on the Fermi function's argument (fd._FD_XMAX) set to 60. For the second set, our script finds the mean squared velocity at each energy in bins of 0.005 meV, on up to eight randomly shifted k-meshes.", "BoltzTraP2 interpolated the bands from 1,298 k-points that symmetry leaves distinct, and misses further points near the edges by about 1 meV. The crystal's lattice planes lie up to 9.2 Å apart, so each k-point near a band edge was put on a line of 16 across the zone, at right angles to those planes. As a check, the sums were repeated with lines of half as many, and with a Fourier series that is smoother from one line to the next, each time with other random shifts. That changes the given tables of Seebeck coefficients and conductivities by 2% or less, with a coefficient's size taken as at least 86 μV/K and at most 500.", "The highest power factor is sought among the dopings of 10¹⁷ to 10²¹ per cm³ that give the coefficient the carriers' own sign, and leave the Fermi level within 0.5 eV of the gap. At 300, 600 and 900 K it is still rising at one of those limits."]}, "run_times": {"this_property": ["r²SCAN+SOC single point with band energies, 7 runs (20 atoms, 49 k-points): from 25 s (bands at 42 k-points) to 3.6 min (bands at 212 k-points) on 16 vCPUs, summing to 16 min.", "BoltzTraP2, band interpolation and Boltzmann transport, 3 runs (20 atoms, 40 bands): from 98 s to 2.3 min (both of those: 1,298 irreducible k-points) on 4 vCPUs (AMD EPYC), summing to 5.9 min.", "BoltzTraP2, band interpolation and search for valleys (20 atoms, 40 bands, 244 irreducible k-points): 5 s on 4 vCPUs (AMD EPYC).", "Together these used 4.7 vCPU-hours."]}}